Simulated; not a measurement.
{"formula": "Ca2ZrO4", "space_group": "Pbam", "property": "point defect", "of": {"defect": "Li on Ca's site"}, "method": {"name": "r²SCAN supercell at one k-point, searched from several starting structures in PBEsol, corrected for its size, and set against HSE06's band edges", "program": "VASP 6.6.1, with our DFT code for the band edges and the permittivity, and pydefect 0.10.1 for the correction", "known_error": "Twenty-four acceptors' levels were 0.26 eV from measured ones on average, and mostly too deep, and localised holes were up to 0.8 eV too deep; formation energies were 0.5 eV off for Schottky and Frenkel pairs, nearly all in halides, and a like calculation of neutral oxygen vacancies was 0.8 eV off."}, "notes": ["Charges from +1 to −1 were calculated, in a supercell of 84 atoms whose images lie 11.4 Å apart. There, at one mean-value k-point, away from Γ, VASP relaxed ten defect structures with PBEsol, and then, with r²SCAN, the best at each charge that the defect held. A relaxation stops, often at its first step in the second functional, once it is predicted to gain under 4 meV more in the first or 8 meV in the second, and that gain is counted. One that runs out of steps may have up to 50 meV left. The size correction (after Kumagai and Oba) uses a static permittivity of 13 to 25 by axis.", "The remaining notes are on the crystal's structure and ground state.", "The gap in r²SCAN is typically 20 to 30% too narrow, by our tests."], "caution": "Some of these results are doubtful; see the notes after them.", "structure": {"cell": {"a": 5.716, "b": 9.854, "c": 3.289}, "sites": [["Ca", "4g", 0.0667, 0.3197, 0], ["Zr", "2b", 0, 0, 0.5], ["O", "4g", 0.2293, 0.0439, 0], ["O", "4h", 0.1389, 0.8055, 0.5]], "relaxed_in": "r²SCAN", "starting_structure": "a calculated one from the Open Quantum Materials Database"}, "values": {"host_band_gap_eV": 5.46, "stable_charges": [0, -1], "further_charges_may_be_stable": true, "transition_levels": [{"charges": "0/-1", "above_valence_band_eV": 0.93, "below_conduction_band_eV": 4.54, "kind": "hole localised at the defect"}], "formation_energy_with_fermi_level_at_valence_band_top_eV": {"+1": 2.1, "0": 2.0, "-1": 2.92}, "formation_energy_with_fermi_level_in_mid_gap_eV": 0.19, "growth_for_these_energies": {"favours_the_defect": "most", "chemical_potentials_from_elements_at_0_K_eV": {"Li": -2.55, "Ca": -5.36}, "in_equilibrium_with": ["O₂ gas at 1000 K and 1 bar", "solid Li₂ZrO₃ from the Materials Project"]}, "unpaired_electrons": {"0": 1, "-1": 0}, "capture_of_a_carrier": {"charge_before": 0, "captures": "electron", "zero_phonon_line_eV": 4.54, "relaxation_energy_eV": 1.28, "mean_phonon_energy_meV": 51, "huang_rhys_factor": 25.4, "classical_barrier_to_nonradiative_capture_eV": 2.06, "emission_peak_if_radiative_eV": 3.26, "emission_width_at_300_K_eV": 0.69}}, "ground_state": {"method": "r²SCAN", "program": "our DFT code", "energy_above_hull_meV_per_atom": 0, "magnetic_order": "none"}, "notes_on_the_results": {"notes": ["Aligned by the mean electrostatic potential, HSE06's valence-band top lies 0.74 eV below r²SCAN's, and its conduction-band bottom 0.37 eV above r²SCAN's, whose gap is 4.36 eV with the supercell's settings. Unless it is said below, a deep level stays put while those edges move, so its depth changes by that edge's shift.", "At the level (0/−1) the hole is localised on a single O (one with 2 Ca and 2 Zr neighbours). Its energy is taken from the orbital that it empties, in the distorted cell with that orbital filled, since r²SCAN would spread it out, and moves with the valence-band top from r²SCAN to HSE06. It isn't known whether the defect can turn positive, since no starting structure put a second hole into the first one's distortion.", "At a charge of −1, it has 5 O at 2.16 to 2.35 Å, where Ca had 6 O at 2.35 to 2.50 Å (of which 2 O are now 2.93 to 3.18 Å away), and lies 0.6 Å off the site. At a charge of 0 the defect has the localised hole. 73% of its orbital is on one O. The O's 2 bonds to Zr, of 2.10 Å, lengthen by 0.15 Å, and its 2 bonds to Ca, of 2.30 to 2.58 Å, lengthen by between 0.07 and 0.27 Å. The O moves 0.18 Å relative to those neighbours.", "At a charge of +1 it or the atoms near it can rearrange, but the best such structure that was found misses being stable by 0.10 eV where it comes nearest: it has 5 O at 2.17 to 2.27 Å, where Ca had 6 O at 2.35 to 2.50 Å (of which 2 O are now 3.14 to 3.26 Å away), and lies 0.7 Å off the site, and one O atom has moved 1.0 Å off its site, and two O have formed a bond of 1.53 Å.", "At a charge of 0 the defect can capture an electron from the conduction-band bottom, which frees 4.54 eV. The atoms then move, by 2.6 amu^½ Å in mass-weighted distance, and give 1.28 eV to phonons, so the emission peaks at 3.26 eV. Of that relaxation, 0.38 eV is the correction for the cell's size, mostly for the ions' polarisation beyond it. The motion and its forces are only those within the cell. By the forces that set off that motion, the phonons' mean energy is 51 meV, and so the Huang–Rhys factor is 25. That makes the band 0.60 eV wide at half its height in the cold, and 0.69 eV at 300 K. The two states' parabolas cross 2.1 eV up, which is the classical barrier to capture without light. Any error in HSE06's gap passes into these energies. Stiff modes rule the phonons' mean energy, so the Huang–Rhys factor is a lower bound. The electron is taken from its band's edge, though by this method it first traps itself in this crystal, by 0.38 eV, which would lower the zero-phonon line by as much. In our tests in GaN, this method's emission peaks were 0.15 to 0.9 eV too low.", "By this method a hole also traps itself in the perfect crystal, by 0.45 eV, so no more than the rest of its depth binds it to the defect.", "O₂ is taken as no richer than at 1000 K and 1 bar, and all else is at 0 K. With the Fermi level less than 2.54 eV below the conduction-band bottom its energy is below zero, so it would form until it had pushed the Fermi level back.", "Only the nearest neighbours are listed, so longer bonds may be left out. HSE06 often makes so wide a gap too narrow, by a few tenths of an eV or, in the widest, by over 2 eV, so levels may lie further from one edge or both than is given, and one just inside the true gap may be missed. The edges' error also passes into the formation energies of charged states, and of those with a shallow or localised carrier.", "The remaining notes are on the crystal's structure and ground state.", "Learned potentials relaxed some other structures of this formula and put them higher, and DFT didn't calculate them, so one may still be lower."]}, "run_times": {"this_property": ["Our DFT code, r²SCAN single point (14 atoms, 60 k-points): 12 s on 4 vCPUs (Intel Xeon Platinum 8259CL).", "Our DFT code, HSE06 single point with band energies (14 atoms, 30 k-points, bands at 1 k-point): 30 s on 16 vCPUs (AMD EPYC).", "Our DFT code, r²SCAN single point with band energies (14 atoms, 135 k-points, bands at 4 k-points): 13 s on 4 vCPUs (Intel Xeon 6975P-C).", "Our DFT code, r²SCAN DFPT Γ-point phonons, permittivity and Born charges with their ground state (14 atoms, 60 k-points, further k-points of its own for the field's response): 68 s on 4 vCPUs (Intel Xeon 6975P-C).", "pydefect, finite-size charge corrections, 23 runs: 2 to 3 s each on 4 vCPUs (AMD EPYC), summing to 58 s.", "Its runs, timed or not, include those on the perfect crystal, and any on an element, but not those behind its hull of competing phases."]}}